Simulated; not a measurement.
{"formula": "C14H14O3", "space_group": "P-1", "property": "spin–orbit splittings at the band edges", "method": {"name": "r²SCAN with spin–orbit coupling", "program": "dft", "known_error": "In our tests on 11 semiconductors with no atom heavier than tellurium, r²SCAN's split-off energies were typically 5% under the measured ones (in Carrier and Wei, arXiv:cond-mat/0403409), while its gaps are usually too narrow, and its spin splittings have had only one test against measurement (Sakano et al., arXiv:1205.3005)."}, "notes": ["The bands, and so the gap, were made self-consistent with spin–orbit coupling, with no atom moved.", "The crystal has an inversion, which with time reversal keeps every level twofold, so no band's spins are split.", "Coordinates of k are in the reciprocal axes of the conventional cell.", "The remaining notes are on the crystal's structure and ground state.", "In a crystal of molecules, the gap in r²SCAN+rVV10 was typically 35 to 45% narrower than by G₀W₀ in our tests."], "structure": {"cell": {"a": 7.07, "b": 7.41, "c": 10.522, "alpha": 88.47, "beta": 74.18, "gamma": 76.09}, "sites": [["C", "2i", 0.0126, 0.2103, 0.2898], ["C", "2i", 0.0688, 0.4718, 0.1573], ["C", "2i", 0.053, 0.4047, 0.7399], ["C", "2i", 0.1015, 0.2783, 0.1708], ["C", "2i", 0.1114, 0.669, 0.6032], ["C", "2i", 0.1478, 0.4733, 0.617], ["C", "2i", 0.2035, 0.7387, 0.4814], ["C", "2i", 0.2268, 0.1486, 0.0558], ["C", "2i", 0.2787, 0.3559, 0.5081], ["C", "2i", 0.3277, 0.6269, 0.375], ["C", "2i", 0.3705, 0.4277, 0.3863], ["C", "2i", 0.3897, 0.6618, 0.8512], ["C", "2i", 0.4107, 0.7229, 0.2525], ["C", "2i", 0.5016, 0.2917, 0.284], ["H", "2i", 0.0347, 0.0614, 0.3009], ["H", "2i", 0.1348, 0.5284, 0.0641], ["H", "2i", 0.179, 0.1516, 0.6854], ["H", "2i", 0.1675, 0.1773, 0.9696], ["H", "2i", 0.174, 0.8886, 0.4736], ["H", "2i", 0.229, 0.0047, 0.0813], ["H", "2i", 0.2859, 0.5764, 0.8461], ["H", "2i", 0.3032, 0.792, 0.9053], ["H", "2i", 0.3832, 0.1625, 0.0253], ["H", "2i", 0.3581, 0.6881, 0.1698], ["H", "2i", 0.3607, 0.8729, 0.2712], ["H", "2i", 0.4178, 0.1158, 0.4316], ["H", "2i", 0.4242, 0.3114, 0.7792], ["H", "2i", 0.4963, 0.5851, 0.903], ["O", "2i", 0.0786, 0.2217, 0.7622], ["O", "2i", 0.3148, 0.1737, 0.5238], ["O", "2i", 0.4682, 0.8797, 0.6941]], "relaxed_in": "r²SCAN+rVV10", "starting_structure": "a measured one from the Crystallography Open Database"}, "values": {"r²SCAN_gap_without_the_coupling_eV": 2.22, "r²SCAN_gap_with_the_coupling_eV": 2.22, "valence_top_at": "zone-boundary point k = (0.5, 0, 0)", "conduction_bottom_at": "zone-boundary point k = (0.5, 0, 0)", "valence_spin_splitting_meV": 0, "valence_spin_splitting_coefficient_α_eV_Å": 0, "conduction_spin_splitting_meV": 0, "conduction_spin_splitting_coefficient_α_eV_Å": 0}, "ground_state": {"method": "r²SCAN+rVV10", "program": "dft", "energy_above_hull_meV_per_atom": 143, "magnetic_order": "none"}, "notes_on_the_results": {"notes": ["Without the coupling, neither edge is a threefold level that lies clear of the other bands, so no split-off energy is given.", "The remaining notes are on the crystal's structure and ground state.", "Its volume ends 6% smaller than in the measured structure from which it began. The calculation leaves out thermal and zero-point expansion."]}, "run_times": {"this_property": ["r²SCAN single point, 2 runs (62 atoms): 6 s (18 k-points) and 25 s (90 k-points) on 16 vCPUs.", "r²SCAN single point with band energies, 3 runs (62 atoms, 18 k-points): from 7 s (bands at 15 k-points) to 40 s (bands at 108 k-points) on 16 vCPUs, summing to 67 s.", "r²SCAN+SOC single point with band energies (62 atoms, 18 k-points, with a search for the band edges over many further k-points): 48 s on 16 vCPUs (Intel Xeon).", "Together these used 39 vCPU-minutes."]}}